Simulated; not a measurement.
{"material": "ZrO2 with La on 12.5% of the cation sites and Mo on 6.25% of the cation sites, stress-free", "series": ["Fluorite oxides with 4 La on cation sites and 2 Mo on cation sites, in a cell of 32 formula units, stress-free: the host changes", "ZrO2 with 4 X on cation sites and 2 Mo on cation sites, in a cell of 32 formula units, stress-free: the element X changes", "ZrO2 with 2n La on cation sites and n Mo on cation sites, in a cell of 32 formula units, stress-free: the number n changes"], "method": "Plane-wave PAW DFT in our DFT code, with static nuclei, in a neutral periodic cell of 32 formula units, Zr26La4Mo2O64. Structures were searched with the learned potential PET-MAD, which also proposed the steps, and relaxed on r²SCAN+rVV10's forces at the k-point (¼, ¼, ¼). Values in r²SCAN, PBEsol and LDA are each relaxed again in that functional, on its own lattice, and HSE06's are single points on the r²SCAN+rVV10 structures. Energies, gaps and charges are taken on four k-points that include Γ, after a search for lower electronic states, which also tries spin in the main method, and in the others if the gap is narrow. A gap is between the last filled and the first empty level there, a defect's included. The smooth cutoff is centred at 570 eV, or 510 eV in HSE06. The cell's edges are free and its angles held. The polar phase's long axis is a, its polar and spacer layers alternate along b, and its polar axis is c. Space groups are those of the pure oxides. The starting state was tested for a plateau by relaxing its atoms further, towards 0.001 eV/Å, and then its cell if they moved, and any fall of over 0.5 meV per formula unit was kept. The reversed states and any minimum on a route weren't tested so. The cations are in one fixed quasi-random arrangement. Coordinations are Hoppe's effective ones, with their weighted bond lengths. The dopants' and vacancies' sites aren't searched again in the reversed state, so it can differ in energy. Uniform reversal is a climbing elastic band on which the rows of anions along c are held in step, as is the ions' net shift along a and b. The atoms are otherwise free. A barrier is its top over the starting state. That top wasn't tested for a second unstable direction, so a lower way may lie beside it. The polarisation is half the charge that a reversal moves along c, by Berry phases. Those phases, and the images' and the reversed state's energies, are at (¼, ¼, ¼). The steepest slope is the field along c at which the band's own path would run downhill throughout. Nothing is relaxed in a field, so it only estimates the intrinsic coercive field. Real films switch by nuclei and moving walls, at lower fields. The free path holds no atoms, and its barrier depends on the cell's size. It was searched with PET-MAD, on which its way between the saddles rests. The other methods have only the saddle that is highest in the main one.", "known_errors": ["The checks against measurements give mean differences, for r²SCAN+rVV10 unless another method is named. Our marks were set beforehand. A value's is in brackets, and changes between compositions or stresses have to be within 50% of their size, with 80% going the right way.", "The polarisation by the tetragonal route, against spontaneous ones inferred from Y-doped HfO2 films: 12% off on 3 values (mark 20%). This met our marks.", "That polarisation, against √3 times the remanent one of (111) HfO2 films with Ce, Y or Zr: 2.1 times as large on 5 values (mark 20%); the changes are 46% off; 2 of 2 go the right way. This missed our marks. A remanent value counts only the part of a film that is polar and switches.", "The steepest slope of a uniform reversal's energy against its polarisation, on the route where it's least, against the coercive fields along c of (111) HfO2 films with Ce, Y or Zr: 7.7 times as large on 5 values (mark 50%). This missed our marks. Films switch by nuclei and moving walls.", "Barriers have no measured values. Other dopants weren't checked, nor the effects of vacancies or strain.", "VASP's r²SCAN+rVV10 differs by 4% on 22 barriers (of 74 meV per formula unit on average).", "In undoped crystals, on 24 barriers (of 106 meV per formula unit on average), the differences from the RPA are 5% for r²SCAN+rVV10, 7% for r²SCAN, 5% for PBEsol, 9% for LDA and 12% for HSE06.", "The free path is searched twice, the second time harder, and the lower sound one is kept. ", "Our DFT code warns that the Berry phases' mesh is coarse, but 2×2×4 k-points changed 15 polarisations by 0.3% at most.", "Another quasi-random arrangement of the dopants changed 48 uniform barriers by 11% on average, and 37 meV per formula unit at most."], "doubts": ["Some of these results are doubtful; see the notes after them."], "starting_state": {"r²SCAN+rVV10": {"a_b_c_A": [5.355, 5.145, 5.158], "volume_per_cation_site_A3": 35.53, "by_element": {"La": {"coordination": 6.8, "bond_A": 2.388, "bader_charge_e": 2.16}, "Zr": {"coordination": 6.4, "bond_A": 2.144, "bader_charge_e": 2.68}, "Mo": {"coordination": 4.7, "bond_A": 1.876, "bader_charge_e": 2.83}, "O": {"coordination": 3.0, "bond_A": 2.125, "bader_charge_e": -1.31}}, "mean_anion_shifts_from_fluorite_A": {"tetragonal_along_a": 0.362, "polar_along_c": 0.247, "antipolar_along_c": 0.243}}, "gap_eV": {"r²SCAN+rVV10": 2.23, "HSE06": 3.21}}, "uniform_reversal": {"by the tetragonal structure": {"motion": "The threefold oxygens go back through their fluorite sites, and the same layers end polar.", "barrier_meV_per_formula_unit": {"r²SCAN+rVV10": 6.9, "r²SCAN": 4.3, "PBEsol": 7.7, "LDA": 8.6, "HSE06": 0.9}, "HSE06_along_the_band": {"about": "The r²SCAN+rVV10 top is image 2, where the start is 0. HSE06 was run on each inner image whose r²SCAN+rVV10 energy over the start is positive and exceeds 80% of HSE06's at that top, and its highest counts as its top. Its own path wasn't relaxed.", "energy_by_image_meV_per_formula_unit": {"1": -0.6, "2": 0.9, "3": -0.1}}, "polarisation_uC_per_cm2": {"r²SCAN+rVV10": 39.1, "r²SCAN": 33.7, "PBEsol": 40.0, "LDA": 42.2}, "steepest_slope_as_a_field_there_and_back_MV_per_cm": {"r²SCAN+rVV10": [5.9, 12.2], "r²SCAN": [4.2, 14.5], "PBEsol": [5.9, 12.2], "LDA": [9.5, 12.4]}, "reversed_state's_energy_meV_per_formula_unit": {"r²SCAN+rVV10": -9.3, "r²SCAN": -16.3, "PBEsol": -8.7, "LDA": -4.6}, "r²SCAN+rVV10": {"tetragonal_minimum": "a distorted one, in which only 65% of the Hf and Zr that could have eight bonds keep them", "note": "A structure on the way lies below both polar states, so they're only metastable against it.", "anions'_mean_travel_against_the_cations_A": 0.442, "effective_charge_of_an_anion_over_that_travel_e": -1.96, "images": {"charge_switched_uC_per_cm2": [0.0, 6.2, 12.8, 19.4, 27.7, 35.3, 41.7, 48.6, 56.4, 63.8, 71.0, 74.1, 78.2], "energy_meV_per_formula_unit": [0.0, 3.7, 6.8, 4.3, -6.6, -26.7, -35.7, -29.9, -19.7, -11.4, -7.7, -8.0, -9.3], "largest_force_left_eV_per_A": 0.04}}, "top": {"r²SCAN+rVV10": {"a_b_c_A": [5.372, 5.161, 5.161], "volume_per_cation_site_A3": 35.77, "by_element": {"La": {"coordination": 7.0, "bond_A": 2.402, "bader_charge_e": 2.16}, "Zr": {"coordination": 6.2, "bond_A": 2.136, "bader_charge_e": 2.68}, "Mo": {"coordination": 4.4, "bond_A": 1.835, "bader_charge_e": 2.84}, "O": {"coordination": 2.9, "bond_A": 2.112, "bader_charge_e": -1.31}}, "mean_anion_shifts_from_fluorite_A": {"tetragonal_along_a": 0.349, "polar_along_c": 0.171, "antipolar_along_c": 0.152}}, "gap_eV": {"r²SCAN+rVV10": 2.27, "HSE06": 3.26}}}, "with the layers changing roles": {"motion": "The spacer layers turn polar as the polar ones turn into spacers. Halfway is the Pbcn structure, or the tetragonal one where the antipolar shift vanishes.", "no_band_to_a_reversed_state": "In r²SCAN+rVV10 the reversed state relaxed to a structure nearer to the tetragonal phase. It ended 0.29 Å rms from the pure tetragonal phase, with 1 atom over 0.7 Å from its sites, and 20% of the way to the polar phase."}, "across the cation planes": {"motion": "The threefold oxygens go on through a plane of cations, by the Pbcm structure. That moves charge the opposite way to the other two routes.", "barrier_meV_per_formula_unit": {"r²SCAN+rVV10": 144.1, "r²SCAN": 157.3, "PBEsol": 142.3, "LDA": 138.6, "HSE06": 176.3}, "polarisation_uC_per_cm2": {"r²SCAN+rVV10": 74.8, "r²SCAN": 77.0, "PBEsol": 74.7, "LDA": 74.7}, "steepest_slope_as_a_field_there_and_back_MV_per_cm": {"r²SCAN+rVV10": [14.2, 18.5], "r²SCAN": [14.8, 19.2], "PBEsol": [14.9, 18.6], "LDA": [15.4, 18.6]}, "reversed_state's_energy_meV_per_formula_unit": {"r²SCAN+rVV10": 0.7, "r²SCAN": -0.6, "PBEsol": 0.3, "LDA": 1.0}, "r²SCAN+rVV10": {"anions'_mean_travel_against_the_cations_A": 0.821, "effective_charge_of_an_anion_over_that_travel_e": -2.02, "images": {"charge_switched_uC_per_cm2": [0.0, 8.2, 18.5, 31.2, 46.5, 67.5, 87.2, 101.3, 114.9, 125.8, 134.5, 141.9, 149.5], "energy_meV_per_formula_unit": [0.0, 6.6, 28.4, 66.6, 109.8, 137.2, 143.6, 130.1, 90.0, 46.9, 21.9, 6.5, 0.7], "largest_force_left_eV_per_A": 0.08}}, "top": {"r²SCAN+rVV10": {"a_b_c_A": [5.335, 5.059, 5.128], "volume_per_cation_site_A3": 34.6, "by_element": {"La": {"coordination": 6.9, "bond_A": 2.407, "bader_charge_e": 2.14}, "Zr": {"coordination": 6.2, "bond_A": 2.136, "bader_charge_e": 2.67}, "Mo": {"coordination": 5.6, "bond_A": 1.945, "bader_charge_e": 2.81}, "O": {"coordination": 3.0, "bond_A": 2.123, "bader_charge_e": -1.3}}, "mean_anion_shifts_from_fluorite_A": {"tetragonal_along_a": 0.381, "polar_along_c": 0.73, "antipolar_along_c": 0.723}}, "gap_eV": {"r²SCAN+rVV10": 1.69, "HSE06": 2.69}}}}, "easiest_uniform_route": {"r²SCAN+rVV10": "by the tetragonal structure", "r²SCAN": "by the tetragonal structure", "PBEsol": "by the tetragonal structure", "LDA": "by the tetragonal structure", "HSE06": "by the tetragonal structure"}, "lowest_free_path_found": {"search": "PET-MAD relaxed 8 paths, towards 2 reversed states. The one that was kept, by its r²SCAN+rVV10 top, began as the route by the tetragonal structure, taken as a moving front. It has 1 high summit in PET-MAD, of which r²SCAN+rVV10 refined 1.", "barrier_meV_per_formula_unit": {"r²SCAN+rVV10": 2.9, "r²SCAN": 0.1, "PBEsol": 3.6, "LDA": 2.6}, "note": "Its rows of oxygen are in step at its top, as at a saddle of uniform reversal, though a single atom can lead the motion there. That top is lower than the bands above found.", "PET-MAD": {"deepest_well_on_the_way_under_both_polar_states_meV_per_formula_unit": 14}, "r²SCAN+rVV10": {"barrier_eV_per_cell": 0.09, "rows_of_oxygen_at_the_top": {"under a fifth of the way": 8, "on their way": 0, "over four fifths of the way": 0}}, "top": {"r²SCAN+rVV10": {"a_b_c_A": [5.375, 5.157, 5.161], "volume_per_cation_site_A3": 35.76, "by_element": {"La": {"coordination": 6.9, "bond_A": 2.396, "bader_charge_e": 2.16}, "Zr": {"coordination": 6.3, "bond_A": 2.139, "bader_charge_e": 2.68}, "Mo": {"coordination": 4.5, "bond_A": 1.846, "bader_charge_e": 2.84}, "O": {"coordination": 2.9, "bond_A": 2.115, "bader_charge_e": -1.31}}, "mean_anion_shifts_from_fluorite_A": {"tetragonal_along_a": 0.362, "polar_along_c": 0.205, "antipolar_along_c": 0.196}}, "gap_eV": {"r²SCAN+rVV10": 2.24, "HSE06": 3.23}}}, "changes": {"from": "ZrO2, stress-free", "the barrier to uniform reversal by the tetragonal structure, in meV per formula unit": {"r²SCAN+rVV10": -35.3, "r²SCAN": -36.5, "PBEsol": -33.8, "LDA": -30.4, "HSE06": -40.2, "methods_agree_on_the_sign": "yes"}, "the barrier to uniform reversal across the cation planes, in meV per formula unit": {"r²SCAN+rVV10": 15.0, "r²SCAN": 14.9, "PBEsol": 7.5, "LDA": 7.9, "HSE06": 12.5, "methods_agree_on_the_sign": "yes"}, "the barrier on the lowest free path found, in meV per formula unit": {"r²SCAN+rVV10": -39.3, "r²SCAN": -40.7, "PBEsol": -38.0, "LDA": -35.7, "methods_agree_on_the_sign": "yes"}, "the polarisation that reverses by the tetragonal structure, in μC/cm²": {"r²SCAN+rVV10": -14.6, "r²SCAN": -18.0, "PBEsol": -14.5, "LDA": -14.2, "methods_agree_on_the_sign": "yes"}, "the polarisation that reverses across the cation planes, in μC/cm²": {"r²SCAN+rVV10": 8.3, "r²SCAN": 9.2, "PBEsol": 8.5, "LDA": 8.6, "methods_agree_on_the_sign": "yes"}}, "r²SCAN+rVV10_structure_at_the_top_by_the_tetragonal_structure": {"cell_A": [[10.744, 0.0, 0.0], [0.0, 10.322, 0.0], [0.0, 0.0, 10.323]], "fractional_positions": {"La": "0.0091 0.0004 0.0006; 0.5012 0.4938 0.5083; 0.4889 0.7547 0.7559; 0.7508 0.5032 0.2596", "Zr": "0.0001 0.0030 0.5114; 0.9863 0.2466 0.2577; 0.9950 0.2512 0.7529; 0.0110 0.5054 0.0036; 0.9994 0.5158 0.5161; 0.9881 0.7510 0.2668; 0.9904 0.7454 0.7578; 0.2219 0.9963 0.2630; 0.2381 0.0087 0.7508; 0.2610 0.2464 0.9913; 0.2579 0.2291 0.5051; 0.2364 0.5119 0.7491; 0.2693 0.7497 0.0155; 0.2552 0.7383 0.4989; 0.5247 0.0089 0.0033; 0.4925 0.9890 0.4996; 0.4900 0.2426 0.7568; 0.5113 0.5130 0.9963; 0.5011 0.7498 0.2437; 0.7475 0.0038 0.2570; 0.7377 0.0149 0.7463; 0.7692 0.2463 0.0008; 0.7707 0.2523 0.5155; 0.7401 0.5101 0.7612; 0.7642 0.7418 0.0014; 0.7512 0.7540 0.5040", "Mo": "0.2264 0.4954 0.2547; 0.5064 0.2374 0.2528", "O": "0.1588 0.1448 0.1379; 0.0962 0.1308 0.3853; 0.1418 0.1354 0.6266; 0.1254 0.1521 0.8707; 0.0745 0.4050 0.1710; 0.1790 0.3868 0.3915; 0.0870 0.3960 0.6516; 0.1741 0.3999 0.9101; 0.1611 0.6229 0.1470; 0.1030 0.6281 0.3887; 0.1309 0.6441 0.6374; 0.1065 0.6395 0.8918; 0.0958 0.8715 0.1628; 0.1493 0.8840 0.4152; 0.0707 0.9055 0.6723; 0.1867 0.8858 0.8982; 0.4103 0.1485 0.1385; 0.3381 0.0793 0.3947; 0.3934 0.1242 0.6261; 0.3640 0.1077 0.8828; 0.3115 0.3916 0.1535; 0.4131 0.3105 0.3767; 0.3325 0.3593 0.6489; 0.4233 0.3477 0.9202; 0.4085 0.6304 0.1186; 0.3350 0.5935 0.3562; 0.3601 0.6186 0.6242; 0.3547 0.6053 0.8849; 0.3330 0.8613 0.1802; 0.4210 0.8236 0.4204; 0.3228 0.8782 0.6355; 0.4229 0.8562 0.9472; 0.6531 0.1415 0.1292; 0.5852 0.1214 0.3592; 0.6461 0.1545 0.6282; 0.6110 0.1403 0.8769; 0.5600 0.3795 0.1705; 0.6565 0.3626 0.4148; 0.5830 0.4018 0.7032; 0.6799 0.4038 0.9405; 0.6402 0.6441 0.1227; 0.6091 0.6512 0.3781; 0.6527 0.6357 0.6293; 0.6199 0.6306 0.8829; 0.5839 0.9087 0.1670; 0.6619 0.9050 0.4150; 0.5832 0.9232 0.6572; 0.6684 0.9006 0.9100; 0.8926 0.1116 0.1493; 0.8475 0.1258 0.3871; 0.8967 0.1229 0.6329; 0.8562 0.1236 0.8707; 0.8491 0.3462 0.1469; 0.9205 0.3689 0.4081; 0.8403 0.3671 0.6613; 0.9311 0.3534 0.9079; 0.9110 0.6284 0.1295; 0.8660 0.6344 0.3985; 0.8904 0.6188 0.6428; 0.8614 0.6017 0.8900; 0.8303 0.8558 0.1578; 0.9039 0.8773 0.3962; 0.8301 0.8687 0.6491; 0.9039 0.8414 0.8984"}}, "notes_on_the_results": {"doubts": ["In r²SCAN+rVV10 the band by the tetragonal structure passes through a structure 26 meV per formula unit below both polar states. The barrier that is given counts from the start, and the climb out of that structure is larger.", "The free path reaches the same state as the route by the tetragonal structure over a lower top whose rows are also in step, so that band's barrier may be only an upper bound. The rest of the free path needn't be uniform, though.", "In PET-MAD the free path passes through a structure 14 meV per formula unit below both polar states. The barrier that is given counts from the start, and the climb out of that structure is larger.", "The structure found as the free path's top lies no higher than an end of its path in HSE06 (-2.8 meV per formula unit), so it's no top there, and isn't given as a barrier."]}, "run_times": ["tighter r²SCAN+rVV10 relaxations of the phases in our DFT code, 10 runs (96 atoms): 50 to 92 s each on 8 vCPUs (AMD EPYC 9755, Intel Xeon 6975P-C).", "one route's r²SCAN+rVV10 relaxations and elastic bands in our DFT code, with starts and steps from PET-MAD, 4 runs (96 atoms): 403 to 2,108 s each on 8 vCPUs (AMD EPYC 9755).", "a search for paths with PET-MAD, and its r²SCAN+rVV10 saddles in our DFT code, 2 runs (96 atoms): 718 to 1,709 s each on 16 vCPUs (AMD EPYC 9755).", "r²SCAN+rVV10 single points in our DFT code, with a search for lower electronic states and Bader charges (96 atoms): 1,500 s on 8 vCPUs (AMD EPYC 9755).", "the phases, bands and saddle relaxed again in r²SCAN, in our DFT code, with steps from PET-MAD (96 atoms): 1,749 s on 8 vCPUs (AMD EPYC 9755).", "tighter r²SCAN relaxations of the phases in our DFT code (96 atoms): 242 s on 8 vCPUs (AMD EPYC 9755).", "r²SCAN single points in our DFT code, with a search for lower electronic states (96 atoms): 564 s on 8 vCPUs (AMD EPYC 9755).", "the phases, bands and saddle relaxed again in PBEsol, in our DFT code, with steps from PET-MAD (96 atoms): 1,760 s on 8 vCPUs (AMD EPYC 9755).", "tighter PBEsol relaxations of the phases in our DFT code (96 atoms): 227 s on 8 vCPUs (AMD EPYC 9755).", "PBEsol single points in our DFT code, with a search for lower electronic states (96 atoms): 153 s on 8 vCPUs (AMD EPYC 9755).", "the phases, bands and saddle relaxed again in LDA, in our DFT code, with steps from PET-MAD (96 atoms): 1,700 s on 8 vCPUs (AMD EPYC 9755).", "tighter LDA relaxations of the phases in our DFT code (96 atoms): 182 s on 8 vCPUs (AMD EPYC 9755).", "LDA single points in our DFT code, with a search for lower electronic states (96 atoms): 119 s on 8 vCPUs (AMD EPYC 9755).", "HSE06 single points in our DFT code, with a search for lower electronic states, 2 runs (96 atoms): 27 to 56 s each on one H100.", "r²SCAN+rVV10 single points in our DFT code, with a search for lower electronic states and Berry phases (96 atoms): 1,281 s on 8 vCPUs (AMD EPYC 9755).", "r²SCAN single points in our DFT code, with a search for lower electronic states and Berry phases (96 atoms): 1,573 s on 8 vCPUs (AMD EPYC 9755).", "PBEsol single points in our DFT code, with a search for lower electronic states and Berry phases (96 atoms): 456 s on 8 vCPUs (AMD EPYC 9755).", "LDA single points in our DFT code, with a search for lower electronic states and Berry phases (96 atoms): 331 s on 8 vCPUs (AMD EPYC 9755).", "r²SCAN+rVV10 single points in our DFT code, with a search for lower electronic states (96 atoms): 218 s on 8 vCPUs (AMD EPYC 9755)."]}